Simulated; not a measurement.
{"formula": "Sn2Se3", "space_group": "Pnma", "property": "spin–orbit splittings at the band edges", "method": {"name": "r²SCAN with spin–orbit coupling", "program": "dft", "known_error": "In our tests on 11 semiconductors with no atom heavier than tellurium, r²SCAN's split-off energies were typically 5% under the measured ones (in Carrier and Wei, arXiv:cond-mat/0403409), while its gaps are usually too narrow, and its spin splittings have had only one test against measurement (Sakano et al., arXiv:1205.3005)."}, "notes": ["The bands, and so the gap, were made self-consistent with spin–orbit coupling, with no atom moved.", "The crystal has an inversion, which with time reversal keeps every level twofold, so no band's spins are split.", "Coordinates of k are in the reciprocal axes of the conventional cell."], "caution": "The crystal's structure or ground state is in some doubt; see the notes after the results.", "values": {"r²SCAN_gap_without_the_coupling_eV": 0.69, "r²SCAN_gap_with_the_coupling_eV": 0.68, "valence_top_at": "near k = (0, 0.12, 0)", "conduction_bottom_at": "near k = (0, 0.37, 0)", "valence_spin_splitting_meV": 0, "valence_spin_splitting_coefficient_α_eV_Å": 0, "conduction_spin_splitting_meV": 0, "conduction_spin_splitting_coefficient_α_eV_Å": 0}, "structure": {"cell": {"a": 13.874, "b": 3.88, "c": 10.374}, "sites": [["Sn", "4c", 0.041, 0.25, 0.1549], ["Sn", "4c", 0.3463, 0.25, 0.9415], ["Se", "4c", 0.026, 0.25, 0.6835], ["Se", "4c", 0.2111, 0.25, 0.2705], ["Se", "4c", 0.3842, 0.25, 0.4943]], "relaxed_in": "r²SCAN+rVV10", "starting_structure": "a calculated one from the Alexandria database"}, "ground_state": {"method": "r²SCAN+rVV10", "program": "dft", "energy_above_hull_meV_per_atom": 32, "magnetic_order": "none"}, "notes_on_the_results": {"notes": ["Without the coupling, neither edge is a threefold level that lies clear of the other bands, so no split-off energy is given.", "The remaining notes are on the crystal's structure and ground state.", "Another structure of this formula, one built by analogy with a form of Sn₂S₃, in space group Pnma too but with its atoms arranged differently, lies 26 meV per atom below the crystal.", "At its size, the gap in r²SCAN+rVV10 is typically 20 to 40% too narrow, by our tests, and can be under half the real one."]}, "run_times": {"this_property": ["r²SCAN single point, 2 runs (20 atoms): 19 s (20 k-points) and 39 s (72 k-points) on 4 vCPUs (AMD EPYC).", "r²SCAN single point with band energies, 5 runs (20 atoms, 48 k-points): from 12 s (bands at 10 k-points) to 33 s (bands at 79 k-points) on 16 vCPUs (AMD EPYC), summing to 96 s.", "r²SCAN single point with band energies (20 atoms, 48 k-points, bands at 7 k-points): 34 s on 4 vCPUs (AMD EPYC).", "r²SCAN+SOC single point with band energies (20 atoms, 36 k-points, with a search for the band edges over many further k-points): 42 s on 16 vCPUs (AMD EPYC).", "Together these used 43 vCPU-minutes."]}}